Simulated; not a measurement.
{"formula": "Hf3Nb3Sn2", "space_group": "R32", "property": "orbital make-up of the electronic states", "method": {"name": "r²SCAN, with Löwdin's projections of the states", "program": "our DFT code", "known_error": "In our tests on 61 crystals, our DFT code and VASP agreed within 0.05 eV on a centre and 1 point on a share nine times in ten, but another choice of orbitals often changes a share by 10 to 60% of itself, and typically moves a centre by 0.1 eV, or by 0.3 for an early metal's d and 0.7 for a metal's p."}, "notes": ["Our DFT code projects the states on free atoms' orbitals, made orthogonal by Löwdin's method, and our own script averages over energy, so counts and shares are approximate.", "A shell's centre is the mean energy of the middle 80% of its filled states, over all its element's atoms, and its marks are the means around their 10% and 90% points. Its count includes its share of the bonds, so a formally empty shell has one too.", "Energies are from the Fermi level, and states are counted down to −17 eV. A shell may have gaps between its marks, so its centre is a mean and needn't be a level. Weight in a distant band can pull a mark far out, and the centre too.", "Densities of states are of both spins, and are converged to about 5%, except beside narrow peaks and in dips. Those at the Fermi level are averaged over about 0.1 eV, so beside a steep edge they take in its tail.", "The rest of the states lies in shells that aren't named, such as most elements' outer s, or in no orbital, as between the atoms. Most metals' empty p shells aren't projected on, so their neighbours' counts and shares take in part of that weight.", "These states are calculated without spin–orbit coupling, which would split Hf 5d and Sn 5p."], "caution": "The crystal's structure or ground state is in some doubt; see the notes after the results.", "structure": {"cell": {"a": 7.662, "c": 9.48}, "sites": [["Hf", "9d", 0.7455, 0, 0], ["Nb", "9e", 0.2438, 0, 0.5], ["Sn", "6c", 0, 0, 0.2508]], "relaxed_in": "r²SCAN", "starting_structure": "a calculated one, made by putting other elements into a structure from the Materials Project or the Crystallography Open Database and relaxing it with the learned potential PET-OMat"}, "values": {"filled_shells": {"Hf 5d": {"electrons_per_atom": 3.0, "centre_eV": -1.83, "lower_mark_eV": -4.8, "upper_mark_eV": -0.2}, "Nb 4d": {"electrons_per_atom": 4.4, "centre_eV": -1.64, "lower_mark_eV": -4.0, "upper_mark_eV": -0.3}, "Sn 5s": {"electrons_per_atom": 1.2, "centre_eV": -8.38, "lower_mark_eV": -9.1, "upper_mark_eV": -5.8}, "Sn 5p": {"electrons_per_atom": 2.9, "centre_eV": -3.22, "lower_mark_eV": -4.9, "upper_mark_eV": -1.2}}, "states_at_the_fermi_level_per_eV_per_atom": 1.26, "mean_states_per_eV_per_atom_in_ranges_from_the_fermi_level": {"−1.5 to 0 eV": 0.99, "−0.3 to 0 eV": 1.33, "0 to 0.3 eV": 1.27, "0 to 1.5 eV": 0.63}, "shares_at_the_fermi_level_percent": {"Nb 4d": 48, "Hf 5d": 38, "Sn 5p": 6, "Sn 5s": 1, "the rest": 8}, "states_at_the_fermi_level_per_eV_per_atom_of_its_element": {"Hf 5d": 1.27, "Nb 4d": 1.6, "Sn 5s": 0.03, "Sn 5p": 0.28}}, "ground_state": {"method": "r²SCAN", "program": "our DFT code", "energy_above_hull_meV_per_atom": 71, "magnetic_order": "none", "kind_of_order_is_decided_in_this_method": false}, "notes_on_the_results": {"notes": ["Within 1.5 eV of the Fermi level the density of states, per eV and atom and averaged over about 0.1 eV, is highest (1.38) at −0.20 eV. It stays above half of that from −0.58 to +0.47 eV. Within 1.5 eV of the Fermi level it is lowest (0.27) at +0.80 eV.", "The remaining notes are on the crystal's structure and ground state.", "The magnetic order is undecided, since the lowest states are too close to rank with confidence."]}, "run_times": {"this_property": ["Our DFT code, r²SCAN single point with density of states (8 atoms, 7×7×7 k-mesh, 12×12×12 k-mesh for the density of states): 31 s on 16 vCPUs (AMD EPYC)."]}}